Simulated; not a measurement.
{"formula": "La3Te2S", "space_group": "P-3m1", "property": "optical response and colour of a metal", "method": {"name": "r²SCAN+rVV10", "program": "dft", "known_error": "In our tests on 21 metals, its reflectance near 633 nm missed the measured one by 4 percentage points in the median, but by 19 to 28 in copper, TiN and AuAl₂, and in an earlier test by 38 in VN."}, "notes": ["The spectrum is that of independent particles, without local fields or spin–orbit coupling. The free electrons' damping isn't calculated, but taken as 0.1 eV. The transitions between bands are smeared by 0.1 eV, and their lifetimes, which would smooth peaks and dips, are left out.", "A reflectance is a flat surface's at normal incidence, and the colour is that of its mirror reflection in daylight. They and ε are means over polarisations. The film is free-standing and has that mean ε, and the sunlight is AM1.5G. The sphere is far smaller than the wavelength, and a value for a range is a mean over photon energy. The dip is the lowest clear local minimum from 390 to 750 nm, and its place is only rough.", "r²SCAN+rVV10 misplaces the f levels of La, so the transitions from or to them are unreliable.", "The lowest plasmon is taken as the first energy at which ε₁ rises through zero with an ε₂ under 2, or under 5 if that zero is sharp. The strongest peak of energy loss can lie far higher. Over 8 eV ε₁ often grazes zero, so the plasmon can be many eV wide, and another zero could have counted. Its energy hasn't been tested against measurement."], "values": {"unscreened_plasma_energy_of_free_electrons_eV": 3.75, "least_unscreened_plasma_energy_over_polarisations_eV": 3.61, "polarisation_of_plasmon_and_onset": "along c", "lowest_plasmon_eV": 10.89, "interband_onset_eV": null, "reflectance_percent": {"450 nm": 15, "550 nm": 19, "633 nm": 27, "650 nm": 30}, "permittivity_at_633_nm": {"ε1": -0.15, "ε2": 3.3}, "dip_in_reflectance": {"wavelength_nm": 510, "reflectance_percent": 14}, "interband_ε2": {"0.5 eV": 55, "0.75 eV": 20, "1 eV": 7.5, "1.25 eV": 4.6, "1.5 eV": 3.7, "2 eV": 3.2, "3 eV": 3.1, "5 eV": 8.2}, "plasmonic_quality_−ε1/ε2_at_633_nm": 0.05, "colour_CIELAB": {"L*": 51, "a*": 12, "b*": 8, "C*": 14}, "sunlight_absorbed_by_an_opaque_piece_percent": 51, "daylight_through_a_10_nm_film_percent": 73, "width_of_hyperbolic_range_eV": 0.0, "absorption_of_a_small_sphere_in_water_um2_per_um3": {"400 to 700 nm": 22, "700 to 1350 nm": 21}, "mean_interband_ε2_from_800_to_2500_nm": 14}, "structure": {"cell": {"a": 4.377, "c": 11.103}, "sites": [["La", "1a", 0, 0, 0], ["La", "2d", "1/3", "2/3", 0.3611], ["Te", "2d", "1/3", "2/3", 0.821], ["S", "1b", 0, 0, 0.5]], "relaxed_in": "r²SCAN+rVV10", "starting_structure": "a calculated one from the Open Quantum Materials Database"}, "ground_state": {"method": "r²SCAN+rVV10", "program": "dft", "energy_above_hull_meV_per_atom": 22, "magnetic_order": "none"}, "notes_on_the_results": {"notes": ["The free electrons' plasma energy is 3.75 eV (3.6 across c and 4.0 along c). The plasmon is given for light polarised along c, where the crystal conducts best. That polarisation's ε₁ first rises through zero at 1.86 eV, but with an ε₂ of 3.4 that is too damped to count as a plasmon. With such a loss a zero counts only if its width is under a fifth of its energy, and this one's width is 1.03 eV. The lowest zero that is sharp, or has little loss, is the plasmon at 10.89 eV.", "Up to 8 eV, the mean ε₂ of the transitions between bands has a local peak of 8.2 at 5.0 eV. For light polarised along c, the ε₂ of the transitions between bands is already over 1 at 0.3 eV, the lowest energy that is looked at, so no onset is given. A clear window, in which it stays under 1 just above the plasmon, is looked for only where the plasmon lies under 5 eV.", "At 633 nm, by axis, ε is −0.52 + 3.3i across c and 0.58 + 3.4i along c. Depending on the polarisation, it reflects 29% across c and 22% along c, a contrast of 7 points.", "Between 0.5 and 5 eV, a small sphere of it in water absorbs with its most prominent peak at 1.70 eV, where its cross-section for each volume is 50 μm² per μm³ and ε is −3.4 + 3.3i for the polarisation that absorbs most. The sphere's plasmon needs ε₁ near −3.5 and a small ε₂.", "From 1.86 eV to 2.06 eV, ε₁ is negative for one polarisation and positive for another. But to count as hyperbolic it has to be larger in size than ε₂ in both, and no such range is 0.05 eV wide. Within that stretch it comes nearest at 1.95 eV, where ε is −0.59 + 3.3i across c and 0.53 + 3.4i along c."]}, "run_times": {"this_property": ["r²SCAN+rVV10 single point with independent-particle optics (6 atoms, 400 k-points, 86 empty bands): 26 min on 4 vCPUs (AMD EPYC)."]}}